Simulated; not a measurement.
{"formula": "LiBaHg2F8", "space_group": "P-1", "property": "relaxed structure and formation energy", "method": {"name": "r²SCAN", "program": "dft", "known_error": "On oxides and halides in our tests, it missed measured formation enthalpies by 0.07 eV per atom and volumes by 1% on average. Its competing phases and elements may have used any of our builds. Put on one zero, their energies agreed within 0.13 meV per atom in nine of ten, but about one magnetic run in fifty ended in another state."}, "notes": ["The values with spin–orbit coupling rest on a further run, with no atom moved and the spins started along c. All the others leave it out.", "The hull is built from a list of measured and predicted phases of these elements, in the same method. Most of those were relaxed by a learned potential and then loosely by DFT, which in a few left the potential's cell as it was.", "The states at the Fermi level are averaged over about 0.1 eV.", "A label such as F1 counts that element's sites, in the structure's order.", "The formation energy is relative to bcc Li, bcc Ba, solid Hg and F₂ molecules.", "Our list of phases has no other structure of this formula, so none was compared.", "Without a U, r²SCAN can turn an insulating oxide or halide with moments into a metal.", "r²SCAN can give a metal moments that are too large, or that the real one lacks, and can choose the wrong order."], "caution": "Some of these results are doubtful; see the notes after them.", "values": {"formation_energy_eV_per_atom": -2.331, "energy_above_hull_meV_per_atom": 83, "cohesive_energy_eV_per_atom": 3.3, "band_gap_eV": 0.0, "states_at_fermi_level_per_eV_per_atom": 0.37, "unenhanced_sommerfeld_coefficient_mJ_per_K2_per_mol_of_atoms": 0.87, "density_g_per_cm3": 6.2, "volume_Å3_per_atom": 15.56, "magnetic_order": "ferromagnetic", "kind_of_order_is_decided_in_this_method": false, "net_moment_μB_per_formula_unit": 1.0, "formation_energy_with_spin_orbit_eV_per_atom": -2.331, "band_gap_with_spin_orbit_eV": 0.0, "states_at_fermi_level_with_spin_orbit_per_eV_per_atom": 0.37, "dimensions_of_bonding": 3, "is_polar": false, "nearest_neighbours_Å": {"Li–F": 1.83, "Hg–F": 2.1, "Ba–F": 2.58}, "neighbours": {"Li": "4 F (2 at 1.83 and 2 at 2.29 Å, the nearest two 180° apart) [LiF₄ square, uneven bonds, angles 83 to 97°]", "Ba": "8 F (2 at 2.58, 2 at 2.63 and 4 at 2.66 Å) [BaF₈ cube]", "Hg": "6 F at 2.10 to 2.53 Å [1 more F at 2.89 Å]", "F1": "1 Li at 1.83 Å, 1 Hg at 2.24 Å and 1 Ba at 2.63 Å", "F2": "2 Hg at 2.22 and 2.47 Å and 1 Ba at 2.66 Å", "F3": "2 Hg at 2.10 and 2.53 Å and 1 Li at 2.29 Å", "F4": "1 Hg at 2.15 Å and 2 Ba at 2.58 and 2.66 Å"}, "shortest_distances_of_other_pairs_Å": {"Li–Hg": 3.63, "Hg–Hg": 3.66, "Ba–Hg": 3.91, "Li–Ba": 3.95}, "lowest_mixture_of_other_formulas": [{"formula": "BaHgF5", "space_group": "P2_12_12_1", "share_of_atoms": 0.583, "formation_energy_eV_per_atom": -2.54, "structure_is_by_analogy": true}, {"formula": "HgF2", "space_group": "Fm-3m", "share_of_atoms": 0.25, "formation_energy_eV_per_atom": -1.614, "structure_is_from": "the Materials Project"}, {"formula": "LiF", "space_group": "Fm-3m", "share_of_atoms": 0.167, "formation_energy_eV_per_atom": -3.171, "structure_is_from": "the Materials Project"}], "energy_above_that_mixture_meV_per_atom": 83}, "structure": {"cell": {"a": 4.261, "b": 5.56, "c": 7.898, "alpha": 89.94, "beta": 87.16, "gamma": 87.66}, "sites": [["Li", "1a", 0, 0, 0], ["Ba", "1b", 0, 0, 0.5], ["Hg", "2i", 0.4453, 0.5219, 0.7723], ["F", "2i", 0.0902, 0.8293, 0.805], ["F", "2i", 0.074, 0.6391, 0.2782], ["F", "2i", 0.3973, 0.2628, 0.9642], ["F", "2i", 0.4789, 0.2669, 0.4533]], "relaxed_in": "r²SCAN", "before_relaxation": {"source": "a calculated one from the Alexandria database", "space_group": "P-1", "cell": {"a": 4.417, "b": 5.516, "c": 8.234, "alpha": 88.79, "beta": 88.17, "gamma": 87.57}, "sites": [["Li", "1a", 0, 0, 0], ["Ba", "1b", 0, 0, 0.5], ["Hg", "2i", 0.4614, 0.5292, 0.7833], ["F", "2i", 0.0956, 0.8128, 0.8056], ["F", "2i", 0.1152, 0.6805, 0.2663], ["F", "2i", 0.3674, 0.2582, 0.9716], ["F", "2i", 0.4742, 0.2588, 0.4438]]}}, "notes_on_the_results": {"notes": ["DFT reaches this structure both by itself and after a learned potential has taken the relaxation's first steps. No distortion of lower symmetry was looked for, except any that an order of spins or orbitals brings, so the crystal may be unstable against one.", "Through its 4 F, Li shares corners with 2 Ba and 6 Hg. Through its 8 F, Ba shares edges with 2 Ba and 2 Hg, and corners with 2 Li and 6 Hg. Through its 6 F, Hg shares edges with 1 Ba and 1 Hg, and corners with 3 Li, 3 Ba and 2 Hg (Hg–F–Hg 130°).", "The magnetic order is undecided, since the lowest states are too close to rank with confidence.", "Its Fermi level lies about 0.2 eV below a gap of about 2.8 eV, with 1 hole between them for every 12 atoms."]}, "run_times": {"relaxation_and_ground_state": ["The learned potential PET-MAD, first guess at the structure, which DFT may not use (12 atoms): 14 s on 4 vCPUs (AMD EPYC).", "r²SCAN single point, 3 runs (12 atoms): from 11 s (96 k-points, light settings) to 22 s (48 k-points, spin-polarised) on 4 vCPUs (Intel Xeon), summing to 50 s.", "r²SCAN single point, 19 runs (spin-polarised): from 10 s (12 atoms, 96 k-points, light settings) to 95 s (24 atoms, 260 k-points) on 16 vCPUs (Intel Xeon), summing to 7.4 min.", "r²SCAN relaxation, 2 runs (12 atoms, spin-polarised): 31 s (72 k-points, 10 steps) and 98 s (210 k-points, 11 steps) on 16 vCPUs (Intel Xeon).", "r²SCAN single point with band energies, 2 runs (12 atoms, 520 k-points, spin-polarised): 43 s (bands at 25 k-points) and 65 s (bands at 598 k-points) on 16 vCPUs (Intel Xeon).", "r²SCAN single point with density of states (12 atoms, 96 k-points, 768-point k-mesh for the density of states, spin-polarised): 26 s on 16 vCPUs (Intel Xeon).", "r²SCAN+SOC single point with density of states (12 atoms, 96 k-points, 768-point k-mesh for the density of states): 2.5 min on 16 vCPUs (Intel Xeon).", "Together these used 3.9 vCPU-hours."]}}